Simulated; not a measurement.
{"formula": "MoMn2PtN", "space_group": "P4/mmm", "property": "relaxed structure and formation energy", "method": {"name": "r²SCAN", "program": "dft", "known_error": "On magnetic metals in our tests, it missed measured formation enthalpies by 0.08 eV per atom and volumes by 2% on average. Its competing phases and elements may have used any of our builds. Put on one zero, their energies agreed within 0.13 meV per atom in nine of ten, but about one magnetic run in fifty ended in another state."}, "notes": ["A learned potential took the relaxation's first steps, and DFT finished it. No distortion of lower symmetry was looked for, except any that an order of spins or orbitals brings, so the crystal may be unstable against one.", "The values with spin–orbit coupling rest on a further run, with no atom moved and the spins started along c. All the others leave it out.", "The hull is built from a list of measured and predicted phases of these elements, in the same method. Most of those were relaxed by a learned potential and then loosely by DFT, which in a few left the potential's cell as it was.", "In our tests the cohesive energies of 22 transition metals missed by 0.4 eV per atom on average, and a compound carries its elements' errors in proportion.", "The states at the Fermi level are averaged over about 0.1 eV.", "Our list of phases has no other structure of this formula, so none was compared.", "r²SCAN can give a metal moments that are too large, or that the real one lacks, and can choose the wrong order.", "r²SCAN's large moments on Mn made several metals' volumes over 5% too large in our tests."], "caution": "Some of these results are doubtful; see the notes after them.", "structure": {"cell": {"a": 3.976, "c": 4.085}, "sites": [["Mo", "1a", 0, 0, 0], ["Mn", "2e", 0, 0.5, 0.5], ["Pt", "1c", 0.5, 0.5, 0], ["N", "1b", 0, 0, 0.5]], "relaxed_in": "r²SCAN", "before_relaxation": {"source": "a calculated one from the Alexandria database", "space_group": "P4/mmm", "cell": {"a": 3.977, "c": 4.04}, "sites": [["Mo", "1a", 0, 0, 0], ["Mn", "2e", 0, 0.5, 0.5], ["Pt", "1c", 0.5, 0.5, 0], ["N", "1b", 0, 0, 0.5]]}}, "values": {"formation_energy_eV_per_atom": -0.456, "energy_above_hull_meV_per_atom": 139, "cohesive_energy_eV_per_atom": 4.97, "band_gap_eV": 0.0, "states_at_fermi_level_per_eV_per_atom": 0.71, "unenhanced_sommerfeld_coefficient_mJ_per_K2_per_mol_of_atoms": 1.67, "density_g_per_cm3": 10.67, "volume_Å3_per_atom": 12.91, "magnetic_order": "antiferromagnetic", "kind_of_order_is_decided_in_this_method": false, "net_moment_μB_per_formula_unit": 0.0, "formation_energy_with_spin_orbit_eV_per_atom": -0.451, "band_gap_with_spin_orbit_eV": 0.0, "states_at_fermi_level_with_spin_orbit_per_eV_per_atom": 0.72, "dimensions_of_bonding": 3, "is_polar": false, "nearest_neighbours_Å": {"Mn–N": 1.99, "Mo–N": 2.04, "Mo–Pt": 2.81}, "neighbours": {"Mo": "2 N at 2.04 Å (180° apart), 4 Pt at 2.81 Å and 8 Mn at 2.85 Å", "Mn": "2 N at 1.99 Å (180° apart), 4 Mn at 2.81 Å, 4 Mo at 2.85 Å and 4 Pt at 2.85 Å", "Pt": "4 Mo at 2.81 Å and 8 Mn at 2.85 Å [cuboctahedron]", "N": "4 Mn at 1.99 Å and 2 Mo at 2.04 Å [NMn₄Mo₂ octahedron]"}, "shortest_distances_of_other_pairs_Å": {"Mo–Mo": 3.98, "Pt–Pt": 3.98}, "lowest_mixture_of_other_formulas": [{"formula": "Mn3PtN", "space_group": "Pm-3m", "share_of_atoms": 0.333, "formation_energy_eV_per_atom": -0.661, "structure_is_from": "the Materials Project"}, {"formula": "MnPt", "space_group": "P4/mmm", "share_of_atoms": 0.267, "formation_energy_eV_per_atom": -0.76, "structure_is_from": "the Materials Project"}, {"formula": "MnMoN2", "space_group": "P6_3/mmc", "share_of_atoms": 0.267, "formation_energy_eV_per_atom": -0.646, "structure_is_from": "our own calculations"}, {"formula": "Mo", "share_of_atoms": 0.133}], "energy_above_that_mixture_meV_per_atom": 139}, "notes_on_the_results": {"notes": ["The formation energy is relative to bcc Mo, antiferromagnetic δ-Mn (lower in r²SCAN than its usual form), fcc Pt and N₂ molecules.", "The magnetic order is undecided, since the lowest states are too close to rank with confidence.", "Against the structure on which the magnetic orders were first compared, the lowest one's relaxation strains the crystal by up to 2.0%."]}, "run_times": {"relaxation_and_ground_state": ["The learned potential PET-OMat, first guess at the structure, which DFT may not use (5 atoms): 9 s on 4 vCPUs (AMD EPYC).", "r²SCAN single point, 2 runs (5 atoms, spin-polarised): 21 s (640 k-points, light settings) and 46 s (128 k-points) on 4 vCPUs (Intel Xeon).", "r²SCAN relaxation (5 atoms, 588 k-points, spin-polarised, 7 steps): 22 s on 4 vCPUs (Intel Xeon).", "r²SCAN relaxation, 5 runs (spin-polarised): from 10 s (5 atoms, 1,296 k-points, 4 steps) to 22 s (10 atoms, 648 k-points, 4 steps) on 16 vCPUs, summing to 68 s.", "r²SCAN single point, 12 runs (spin-polarised): from 9 s (5 atoms, 640 k-points, light settings) to 38 s (10 atoms, 384 k-points, light settings) on 4 vCPUs, summing to 3.6 min.", "r²SCAN single point, 3 runs (20 atoms, spin-polarised, light settings): from 11 s (196 k-points) to 19 s (160 k-points) on 16 vCPUs (Intel Xeon), summing to 44 s.", "r²SCAN single point with band energies (5 atoms, 1,296 k-points, bands at 516 k-points, spin-polarised): 18 s on 16 vCPUs (Intel Xeon).", "r²SCAN single point with density of states (5 atoms, 250 k-points, 2,000-point k-mesh for the density of states, spin-polarised): 33 s on 4 vCPUs (Intel Xeon).", "r²SCAN+SOC single point with density of states (5 atoms, 250 k-points, 2,000-point k-mesh for the density of states): 10 s on 16 vCPUs (AMD EPYC).", "Together these used 61 vCPU-minutes."]}}